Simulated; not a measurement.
{"formula": "Fe(SeO4)Cl", "space_group": "P4/nmm", "property": "band gap", "method": {"name": "HSE06, without phonons or spin–orbit coupling", "program": "dft", "known_error": "In our tests on 44 magnetic insulators of 3d metals, HSE06 missed the measured gap, mostly an edge of absorption, by 0.7 eV on average, and was usually too wide."}, "notes": ["Whether the gap is direct is judged in the zone of the magnetic cell, which is twice as large as the crystal's primitive cell and folds its bands.", "Excitations within a partly filled d shell can absorb light far below this gap.", "The remaining notes are on the crystal's structure and ground state.", "r²SCAN+U can choose the wrong magnetic order, or give one to a crystal that really has none."], "values": {"band_gap_eV": 3.41, "gap_type": "indirect, but nearly direct", "least_direct_gap_eV": 3.43, "sizes_of_the_largest_moments_within_atomic_spheres_μB": {"Fe": 4.01}}, "structure": {"origin_choice": 2, "cell": {"a": 6.566, "c": 4.826}, "sites": [["Fe", "2c", 0.25, 0.25, 0.1727], ["Se", "2a", 0.75, 0.25, 0], ["Cl", "2c", 0.25, 0.25, 0.6893], ["O", "8i", 0.25, 0.5518, 0.2076]], "relaxed_in": "r²SCAN+U (U = 2.5 eV on Fe)", "starting_structure": "a calculated one from the Open Quantum Materials Database"}, "ground_state": {"method": "r²SCAN+U", "program": "dft", "energy_above_hull_meV_per_atom": 20, "band_gap_eV": 2.46, "magnetic_order": "antiferromagnetic"}, "run_times": {"this_property": ["HSE06 single point with band energies (28 atoms, 3×3×3 k-mesh, bands at 10 k-points, spin-polarised): 2.5 min on 16 vCPUs (Intel Xeon)."]}}